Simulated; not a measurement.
{"formula": "PtSb2", "space_group": "Pa-3", "property": "the elastic constants, and the bulk, shear and Young's moduli", "method": {"name": "small strains, starting from the crystal as relaxed in BLYP", "program": "our DFT code", "run_in": "BLYP", "as_run": ["Our DFT code strained the relaxed crystal, in BLYP."], "in_general": "The cell is strained slightly along each independent direction, its atoms are relaxed, and the elastic constants are read from the stresses, in the ground state's own method and magnetic order. The moduli are Hill's means for a dense polycrystal at 0 K. They say how a perfect crystal gives at first, and nothing of when it yields or breaks. Our DFT code, VASP or ABINIT gives the forces and stresses, and our own scripts fit the constants to them. Outside our DFT code they also relax the atoms, and they correct VASP's stress for its cutoff."}, "notes": ["Our DFT code strained the relaxed crystal, in BLYP."], "values": {"bulk_modulus_in_GPa": 81, "shear_modulus_in_GPa": 45, "Young's_modulus_in_GPa": 115}, "structure": {"cell": {"a": 6.708}, "sites": [["Pt", "4a", 0, 0, 0], ["Sb", "8c", 0.3758, 0.3758, 0.3758]], "relaxed_in": "BLYP", "starting_structure": "a measured one from the Crystallography Open Database"}, "notes_on_the_results": {"notes": ["Elastic constants in GPa (atoms relaxed under strains of about 2%): C₁₁ = 168, C₁₂ = 37.5, C₄₄ = 35.5.", "A polycrystal, by Hill's mean: bulk modulus 81.1 GPa, shear modulus 45.4 GPa, Young's modulus 115 GPa, Poisson's ratio 0.26."]}, "run_times": {"this_calculation": ["Our DFT code, BLYP relaxation in a fixed cell for the elastic constants, 2 runs (12 atoms, 10×10×10 k-mesh, 5 steps): 3.8 to 5.9 min each on 16 vCPUs (Intel Xeon)."]}}